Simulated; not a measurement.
{"formula": "Y4As2PSe", "space_group": "P2/m", "property": "Bader charges", "method": {"name": "r²SCAN, with Bader's analysis of the density", "program": "our DFT code", "known_error": "In our tests on over 100 crystals, our DFT code's and VASP's mean charges of an element differed by 0.01 e in the median, and by about 0.3 e at most, in perchlorates, where our DFT code's match a calculation with all the electrons."}, "notes": ["A Bader charge is not an oxidation state: in a salt it's usually smaller, and in an alloy it also counts how the atoms share the space.", "Our own script averages the atoms' charges, and gives any maximum of the density on a bond between two like atoms of a non-metal or metalloid to those atoms.", "Electrons between the atoms, as in an electride, count as an atom's unless the density has a maximum there."], "values": {"mean_charges_e": {"Y": 1.81, "As": -1.89, "P": -1.96, "Se": -1.51}, "mean_basin_volumes_Å3": {"Y": 15.5, "As": 33.1, "P": 32.1, "Se": 31.8}}, "structure": {"cell": {"a": 7.056, "b": 4.082, "c": 7.072, "beta": 109.4}, "sites": [["Y", "2m", 0.2514, 0, 0.7575], ["Y", "2n", 0.2454, 0.5, 0.2405], ["As", "1a", 0, 0, 0], ["As", "1f", 0, 0.5, 0.5], ["P", "1e", 0.5, 0.5, 0], ["Se", "1g", 0.5, 0, 0.5]], "relaxed_in": "r²SCAN", "starting_structure": "a calculated one from the Alexandria database"}, "ground_state": {"method": "r²SCAN", "program": "our DFT code", "energy_above_hull_meV_per_atom": 10, "magnetic_order": "none"}, "run_times": {"this_property": ["Our DFT code, r²SCAN single point with Bader charges (8 atoms, 432 k-points): 12 s on 16 vCPUs (AMD EPYC)."]}}